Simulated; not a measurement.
{"formula": "Am2AtBr3", "space_group": "P6_3mc", "property": "refractive index and optical absorption", "method": {"name": "r²SCAN+rVV10 by independent particles, moved to HSE06's gap, without excitons, local fields, phonons or spin–orbit coupling", "program": "dft", "known_error": "In our test on PbTe, whose gap spin–orbit coupling nearly closes, this method falsely made it a solar cell of 28% efficiency."}, "notes": ["Spin–orbit coupling, which is left out, may change the gap and this spectrum.", "The onsets share the error of HSE06's gap. We have no test on such magnets, and in our tests on four magnetic dioxides of actinides HSE06 missed the measured gap by 0.3 eV on average.", "The remaining notes are on the crystal's structure and ground state.", "Nearly all the compounds of Am and At from which the hull is built are copies of like elements' compounds, so a missing competing phase is likelier than usual.", "Spin–orbit coupling, left out unless a result names it, is strong in At. In our r²SCAN tests it raised four astatides' formation energies by 0.2 eV per At atom, lowered KAtF₄'s by as much, and narrowed the astatides' gaps by up to 0.9 eV.", "A partly filled 5f shell has several states in r²SCAN, and a calculation can end in one that is up to 0.1 eV per atom above the lowest, with another gap and another ranking of the magnetic orders. In our tests against measurement, r²SCAN bound trivalent americium too weakly, by about 0.8 eV for each Am atom, and tetravalent by 0.4. So it can make americium divalent where it really isn't.", "The ground state's moments on americium are the spins alone, without the orbital moments that spin–orbit coupling brings. In trivalent americium, the usual kind, the orbital moment cancels the spin, so americium may really have no moment.", "r²SCAN puts the filled 5f levels of americium too high and the empty ones too low, so the real gap may be much wider than r²SCAN's, as it was by 1.5 to 2 eV in our tests of three dioxides.", "The ground state's two gaps alone don't show whether spin–orbit coupling has inverted the bands.", "With spin–orbit coupling a gap in r²SCAN+rVV10 is usually too narrow, unless the bands are inverted, so it needn't be nearer the real one than the gap without.", "r²SCAN+rVV10 can choose the wrong magnetic order, or give one to a crystal that really has none."], "caution": "Some of these results are doubtful; see the notes after them.", "values": {"refractive_index_at_long_wavelengths": 2.16, "electronic_permittivity": 4.68, "refractive_index_at_589_nm": 2.71, "refractive_index_at_589_nm_by_polarisation": {"across c": 2.94, "along c": 2.19}, "birefringence_at_long_wavelengths": 0.231, "birefringence_at_589_nm": 0.75, "abbe_number": null, "onset_of_direct_absorption_at_1_per_μm_eV": 1.97, "onset_above_band_gap_eV": 0.09, "onset_of_direct_absorption_at_10_per_μm_eV": 2.19, "direct_absorption_at_589_nm_per_μm": 7.4, "efficiency_of_an_ideal_solar_cell_0.5_μm_thick_by_direct_absorption_percent": 22.7}, "structure": {"cell": {"a": 4.477, "c": 25.694}, "sites": [["Am", "2b", "1/3", "2/3", 0], ["Am", "2b", "1/3", "2/3", 0.266], ["At", "2b", "1/3", "2/3", 0.5802], ["Br", "2a", 0, 0, 0.2049], ["Br", "2a", 0, 0, 0.4404], ["Br", "2b", "1/3", "2/3", 0.8277]], "relaxed_in": "r²SCAN+rVV10", "starting_structure": "a guess, made by putting other elements into another crystal's structure, with its cell estimated from like compounds, by learned potentials and a fit to DFT's volumes"}, "ground_state": {"method": "r²SCAN+rVV10", "program": "dft", "energy_above_hull_meV_per_atom": 74, "magnetic_order": "ferromagnetic", "kind_of_order_is_decided_in_this_method": false}, "notes_on_the_results": {"notes": ["Spin–orbit coupling takes much of r²SCAN+rVV10's gap, so this spectrum, which lacks it, may be far from the real one.", "Every transition is moved up by 1.12 eV, which makes the least direct gap 1.88 eV, as in HSE06. That is also its band gap.", "The transition across r²SCAN+rVV10's least direct gap, at Γ, is weak: its Kane energy 2|p|²/m is 0.25 eV, as a mean over polarisations (0.38 across c and 0.00 along c). That is summed over the 4 transitions within about 0.03 eV of the lowest. The first transition at that point whose mean Kane energy is 1 eV or more lies 1.22 eV higher.", "Some polarisation reaches 1 per μm at 1.96 eV, and at 2.13 eV all of them do, a spread of 0.17 eV. By axis, it is first reached at 1.96 eV across c and 2.13 eV along c.", "Up to 9 eV, the mean ε₂, smoothed by 0.1 eV, has a peak of 3.5 at 2.5 eV.", "Light of 589 nm lies above the direct gap, so the index there is the real part of a complex one, which we haven't tested and which can change fast with the wavelength. The mean index doesn't rise from 656 nm to 486, where it is 2.51 and 2.29, so it has no Abbe number.", "Sunlight (AM1.5G) offers 17.5 mA/cm² above the band gap of 1.88 eV, of which a film 500 nm thick on a mirror, with no reflection at its front, absorbs 15.6. With only the radiative loss of a perfect absorber with that gap, a film's efficiency would be 22.7%. That is as uncertain as the absorption near the edge.", "The shift exceeds the gap that it corrects, so the strength of the absorption near the edge is uncertain. Where that absorption is strong, the index is uncertain too, even at long wavelengths. In a magnet one shift for all transitions is crude, and those within an ion's own shell, which colour many such crystals, are missing. Local fields would lower the index and the absorption most for light polarised perpendicular to its layers. In our tests on four layered semiconductors, that index less the one within the layers was 0.2 to 0.6 too high, so a large birefringence may be half the real one, and a small one many times too small or of the wrong sign. With Am and At, spin–orbit coupling could lower the edge by anything from almost nothing to about 1.2 eV, and no value from this spectrum is corrected for that. If p, d or f levels of Am and At form a band edge, spin–orbit coupling mixes them, which can brighten a weak or forbidden transition, though not one that parity forbids, and can shrink the spread between polarisations. r²SCAN+rVV10 misplaces the f levels of Am, so the transitions from or to them are unreliable.", "The remaining notes are on the crystal's structure and ground state.", "The magnetic order is undecided, since the lowest states are too close to rank with confidence."]}, "run_times": {"this_property": ["HSE06 single point with band energies (12 atoms, 25 k-points, bands at 5 k-points, spin-polarised): 4.3 min on 16 vCPUs (Intel Xeon).", "PBEsol+U single point (12 atoms, 16 k-points, spin-polarised): 38 s on 4 vCPUs (Intel Xeon).", "HSE06 single point (12 atoms, 25 k-points, spin-polarised): 2.2 min on 16 vCPUs (Intel Xeon).", "r²SCAN+rVV10 single point with independent-particle optics, 2 runs (12 atoms, 162 k-points, spin-polarised): 2.9 min (1 k-point for the optics, 69 empty bands) and 17 min (124 empty bands, k·p interpolation between the k-points) on 16 vCPUs (Intel Xeon).", "Together these used 7.0 vCPU-hours."]}}